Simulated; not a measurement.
{"formula": "SrYCuSe3", "space_group": "Pnma", "property": "Bader charges", "method": {"name": "r²SCAN, with Bader's analysis of the density", "program": "our DFT code", "known_error": "In our tests on over 100 crystals, our DFT code's and VASP's mean charges of an element differed by 0.01 e in the median, and by about 0.3 e at most, in perchlorates, where our DFT code's match a calculation with all the electrons."}, "notes": ["Sites are numbered by element in the order of the structure's list, and are given only where an element's atoms differ by 0.05 e or more.", "A Bader charge is not an oxidation state: in a salt it's usually smaller, and in an alloy it also counts how the atoms share the space.", "Our own script averages the atoms' charges, and gives any maximum of the density on a bond between two like atoms of a non-metal or metalloid to those atoms.", "The remaining notes are on the crystal's structure and ground state.", "r²SCAN puts Cu's and Ag's filled d levels too high, so such a compound's gap is typically 0.6 to 1.1 eV too narrow, and can close."], "values": {"mean_charges_e": {"Sr": 1.54, "Y": 1.95, "Cu": 0.28, "Se": -1.26}, "charges_of_unlike_sites_e": {"Se1": -1.25, "Se2": -1.23, "Se3": -1.29}, "mean_basin_volumes_Å3": {"Sr": 19.4, "Y": 14.9, "Cu": 14.6, "Se": 32.8}}, "structure": {"cell": {"a": 10.65, "b": 4.084, "c": 13.552}, "sites": [["Sr", "4c", 0.2287, 0.25, 0.0009], ["Y", "4c", 0.4839, 0.25, 0.2441], ["Cu", "4c", 0.2626, 0.25, 0.7225], ["Se", "4c", 0.0859, 0.25, 0.6084], ["Se", "4c", 0.2369, 0.25, 0.3283], ["Se", "4c", 0.4487, 0.25, 0.6158]], "relaxed_in": "r²SCAN", "starting_structure": "a calculated one from the Open Quantum Materials Database"}, "ground_state": {"method": "r²SCAN", "program": "our DFT code", "energy_above_hull_meV_per_atom": 0, "magnetic_order": "none"}, "run_times": {"this_property": ["Our DFT code, r²SCAN single point with Bader charges (24 atoms, 72 k-points): 14 s on 16 vCPUs (AMD EPYC)."]}}